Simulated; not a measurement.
{"formula": "Sr2Fe2Ge2N", "space_group": "C2/m", "property": "magnetic ordering temperature, exchange couplings and magnons", "method": {"name": "r²SCAN linear response, with a classical Monte Carlo", "program": "The DFT code and UppASD 6.0.2"}, "notes": ["The spins are turned slightly, with all the electrons free to relax, and the energy is mapped on E = −Σ J e·e over pairs of unit vectors, so a positive J favours parallel spins.", "The response is on a k-mesh of 400 points, with 152 empty bands and a smearing of 0.1 eV.", "The model leaves out anisotropy, which can hold a collinear order against a small gain.", "The Curie–Weiss temperature is much rougher than an ordering temperature, and can have the wrong sign where couplings compete.", "A coupling's neighbours are the number of such pairs that an atom of its first site has, on average.", "The remaining notes are on the crystal's structure and ground state.", "r²SCAN can give a metal moments that are too large, or that the real one lacks, and can choose the wrong order."], "caution": "Some of these results are doubtful; see the notes after them.", "structure": {"cell": {"a": 11.387, "b": 4.14, "c": 7.294, "beta": 127.18}, "sites": [["Sr", "4i", 0.4434, 0, 0.7068], ["Fe", "4i", 0.1846, 0, 0.0787], ["Ge", "4i", 0.177, 0, 0.7368], ["N", "2a", 0, 0, 0]], "relaxed_in": "r²SCAN", "starting_structure": "a calculated one, made by putting other elements into a structure from the Materials Project or the Crystallography Open Database and relaxing it with the learned potential PET-OMat"}, "values": {"neel_temperature_K": null, "mean_field_temperature_K": null, "curie_weiss_temperature_K": -1450, "model_keeps_the_order": false, "magnon_bandwidth_meV": null, "mean_spins_with_what_they_induce_μB": {"Fe": 2.73}, "chief_couplings": [{"pair": "Fe–Fe", "distance_Å": 3.14, "neighbours": 2, "spins": "opposed", "J_meV": -72.6}, {"pair": "Fe–Fe", "distance_Å": 3.63, "neighbours": 1, "spins": "opposed", "J_meV": -239.3}, {"pair": "Fe–Fe", "distance_Å": 4.14, "neighbours": 2, "spins": "parallel", "J_meV": -47.8}, {"pair": "Fe–Fe", "distance_Å": 6.0, "neighbours": 1, "spins": "parallel", "J_meV": 61.4}, {"pair": "Fe–Fe", "distance_Å": 6.06, "neighbours": 4, "spins": "parallel", "J_meV": -6.6}, {"pair": "Fe–Fe", "distance_Å": 6.3, "neighbours": 4, "spins": "opposed", "J_meV": 4.6}]}, "ground_state": {"method": "r²SCAN", "program": "dft", "energy_above_hull_meV_per_atom": 0, "magnetic_order": "antiferromagnetic"}, "notes_on_the_results": {"notes": ["In this calculation it is a metal.", "All of one atom's couplings add up to: Fe +311 meV. In such a sum each counts as positive where it favours this order. The model fades them out between 7 and 14 Å, and each sum is of the faded ones, though the chief couplings are given whole. In the model, parallel spins lie 343 meV per spin above this order, with the structure held.", "Cooled in UppASD, the model ends in a spiral or canted state, 57 meV per spin below this order. That gain is 26.7% of the cooled state's energy. In that state the Fe–Fe pairs at 3.14 Å that are opposed in this order have a mean cosine of −0.26, and the Fe–Fe pairs at 4.14 Å that are parallel in this order have a mean cosine of −0.87.", "In a classical Monte Carlo (UppASD) the cooled state orders at 740 K, against 1630 K in mean field. Since that state isn't the collinear order that was calculated, neither of its temperatures is given as a value. Couplings from small turns may not hold so far from the calculated order, so they suggest only that turning some spins would lower it."]}, "run_times": {"this_property": ["r²SCAN single point (14 atoms, 80 k-points, spin-polarised, light settings): 8 s on 16 vCPUs (AMD EPYC).", "r²SCAN single point with exchange couplings (14 atoms, 400 k-points, spin-polarised): 58 min on 16 vCPUs (AMD EPYC).", "UppASD, classical Heisenberg Monte Carlo temperature scan with the model's ground state (4 spins and 326 couplings per cell, supercells of some thousands of spins): 99 s on 16 vCPUs (AMD EPYC).", "Together these used 16 vCPU-hours."]}}